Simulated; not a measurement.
{"formula": "MgAg9Al2", "space_group": "P4/mmm", "property": "plasma frequency and Fermi velocity", "method": {"name": "r²SCAN", "program": "The DFT code and BoltzTraP2 26.3.1", "known_error": "In our tests on 28 metals, its plasma frequencies missed the measured ones by 13% in the median and were mostly too high, most of all in the magnets Fe and FeSn, at 1.7 and 2.6 times the measured."}, "notes": ["BoltzTraP2 interpolated the bands from 12342 irreducible k-points. The sums over the Fermi surface are at 300 K, without spin–orbit coupling. The plasma frequency is Drude's, unscreened. All electrons are taken to have one mean free path λ, which isn't calculated. Correlations that make electrons heavier are left out."], "values": {"plasma_frequency_eV": 7.57, "rms_fermi_velocity_1e5_m_per_s": 11.4, "resistivity_times_mean_free_path_1e-16_ohm_m2": 10.2, "lowest_plasma_frequency_eV": 7.07, "highest_plasma_frequency_eV": 7.81, "resistivity_times_mean_free_path_along_best_axis_1e-16_ohm_m2": 9.56, "resistivity_times_mean_free_path_along_worst_axis_1e-16_ohm_m2": 11.8}, "structure": {"cell": {"a": 4.092, "c": 12.14}, "sites": [["Mg", "1a", 0, 0, 0], ["Ag", "1c", 0.5, 0.5, 0], ["Ag", "2e", 0, 0.5, 0.5], ["Ag", "2h", 0.5, 0.5, 0.3358], ["Ag", "4i", 0, 0.5, 0.1716], ["Al", "2g", 0, 0, 0.3356]], "relaxed_in": "r²SCAN", "starting_structure": "a calculated one from the Alexandria database"}, "ground_state": {"method": "r²SCAN", "program": "dft", "energy_above_hull_meV_per_atom": 33, "magnetic_order": "none"}, "notes_on_the_results": {"notes": ["The plasma frequency is 7.81 eV in the ab plane and 7.07 along c, with a root mean square of 7.57. On their own k-mesh, these sums have 0.29 states per eV and atom at the Fermi level.", "The resistivity times λ is 9.56 × 10⁻¹⁶ Ω m² in the ab plane and 11.8 along c, with a harmonic mean of 10.2."]}, "run_times": {"this_property": ["r²SCAN single point with band energies (12 atoms, 256 k-points, bands at 50 k-points): 23 s on 4 vCPUs (Intel Xeon).", "r²SCAN single point with band energies, 35 runs (12 atoms, 256 k-points): from 11 s (bands at 552 k-points) to 57 s (bands at 726 k-points) on 16 vCPUs, summing to 14 min.", "BoltzTraP2, band interpolation and Boltzmann transport, 5 runs (12 atoms, 7 bands): from 10 s (50 irreducible k-points) to 31 s (1,656 irreducible k-points) on 4 vCPUs (AMD EPYC), summing to 87 s.", "BoltzTraP2, band interpolation and Boltzmann transport, 2 runs (12 atoms, 7 bands): 98 s (4,416 irreducible k-points) and 9.2 min (12,342 irreducible k-points) on 32 vCPUs (AMD EPYC).", "Together these used 9.6 vCPU-hours."]}}